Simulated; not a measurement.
{"formula": "CsAgNpSe3", "space_group": "Cmcm", "property": "magnetic ground state among collinear orders", "method": {"name": "r²SCAN+rVV10", "program": "dft", "known_error": "On compounds of Ce, Yb and the actinides in our tests, it told rightly whether a magnet has a net moment or is an antiferromagnet in 29 of 41, and gave moments to 30 of 43 that have no magnetic order."}, "notes": ["The moments are spins alone, and a site's is that within a sphere whose radius is about 0.4 of its atom's shortest bond.", "A label such as Se1 counts that element's sites, in the structure's order.", "The values with spin–orbit coupling rest on a further run, with no atom moved and the spins started along c. All the others leave it out. A small change in an actinide's spin doesn't show that the coupling matters little.", "A partly filled 5f shell has several states in r²SCAN, and a calculation can end in one that is up to 0.1 eV per atom above the lowest, with another gap and another ranking of the magnetic orders.", "The moments on neptunium are the spins alone, without the orbital moment, which opposes the spin and is usually as large or larger. The real moments on neptunium, and their order, may be quite different, or they may vanish.", "r²SCAN puts the filled 5f levels of neptunium too high and the empty ones too low, so the real gap may be much wider than r²SCAN's.", "With spin–orbit coupling a gap in r²SCAN+rVV10 is usually too narrow, so it needn't be nearer the real one than the gap without."], "caution": "Some of these results are doubtful; see the notes after them.", "values": {"magnetic_order": "ferromagnetic", "kind_of_order_is_decided_in_this_method": false, "net_moment_μB_per_formula_unit": 3.0, "magnetisation_T": 0.2, "site_moments_μB": {"Ag": -0.03, "Np": 3.1, "Se1": -0.07, "Se2": -0.07}, "with_spin_orbit": {"sizes_of_spin_moments_μB": {"Np": 2.94}, "net_spin_moment_μB_per_formula_unit": 2.88}, "without_it_on_the_same_k_points": {"sizes_of_spin_moments_μB": {"Np": 3.1}, "net_spin_moment_μB_per_formula_unit": 3.0}, "list_of_orders": [{"order": "spins opposed in all of the Np–Np pairs at 4.24 Å, none at 5.42 Å and half at 8.08 Å", "energy_meV_per_magnetic_atom": -162}, {"order": "spins opposed in all of the Np–Np pairs at 4.24 Å, half at 5.42 Å and half at 8.08 Å", "energy_meV_per_magnetic_atom": -161}, {"order": "spins opposed in all of the Np–Np pairs at 4.24 Å, all at 5.42 Å and half at 8.08 Å", "energy_meV_per_magnetic_atom": -159}, {"order": "spins opposed in none of the Np–Np pairs at 4.24 Å, none at 5.42 Å and all at 8.08 Å", "energy_meV_per_magnetic_atom": -0.5}, {"order": "parallel spins", "energy_meV_per_magnetic_atom": 0}]}, "structure": {"cell": {"a": 4.237, "b": 15.598, "c": 10.841}, "sites": [["Cs", "4c", 0, 0.255, 0.25], ["Ag", "4c", 0, 0.5421, 0.25], ["Np", "4a", 0, 0, 0], ["Se", "4c", 0, 0.9409, 0.25], ["Se", "8f", 0, 0.3795, 0.5395]], "relaxed_in": "r²SCAN+rVV10", "starting_structure": "a guess, made by putting other elements into another crystal's structure, and relaxing or resizing it with learned potentials"}, "ground_state": {"method": "r²SCAN+rVV10", "program": "dft", "energy_above_hull_meV_per_atom": 0}, "notes_on_the_results": {"notes": ["By their coarse meshes of k-points, the list's energies can be several meV off.", "The magnetic order is undecided, since the states that were compared may fill their orbitals differently. The values are for the one that ends lowest. The pairs that Se bridges at over 140° are Np–Se–Np at 5.42 Å (142°).", "This is the lowest state found from nine collinear starts. The list's distances and energies, per Np, are from rougher runs with fewer k-points, on the structure relaxed from parallel spins. With the two compared states relaxed and with the full k-points, the best other state lies 8.3 meV per Np higher. The list leaves out further states, from +5.0 up. In the list, the state at −0.5 is a metal.", "The rougher runs and the final ones disagree by far more than their k-points explain, so they probably reached different fillings of the orbitals. So the differences from parallel spins in the list aren't couplings of the spins, and the order is in doubt."]}}